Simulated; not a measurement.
{"material": "amorphous Ti₇₀Nb₃₀ oxide", "family": "optical oxide films and glasses", "design": {"base": "Ti", "second": "Nb", "second_percent": 30, "third": null, "third_percent": 0, "fourth": null, "fourth_percent": 0}, "nominal_atomic_percent": {"Nb": 9.52, "O": 68.25, "Ti": 22.22}, "method": "The learned potential PET-MAD-S 1.6 cooled 6 melts of about 104 atoms (starting temperature 3400 to 3700 K) at 74 to 82 K/ps, with its pressure corrected to DFT's, to 45% of their starting temperature, and then to 300 K in a few ps. r²SCAN+rVV10 then relaxed each glass's atoms and volume at 0 K. Springs kept the hot anions from pairing. So fast a quench leaves more disorder than a real glass has, and the composition may really crystallise or unmix. VASP then calculated the cells in r²SCAN+rVV10 at one k-point, without spin. A learned potential proposes how the ions follow a strain or a field, and directions in which it slides are pinned. That can leave one cell's modulus a fifth too high. The moduli are Voigt's averages, an upper bound. Neighbours are counted within 1.32 times the cation's usual distance to its three nearest anions, and their means are over the cations. The mean bond length averages each kind of bond's median. The formation energy is from the elements' crystals and molecules, with no correction. The electrons' responses are plain r²SCAN's. The spectrum is of independent electrons on a finer mesh, with the empty bands raised by HSE06's shift. Tauc's line is fitted where α is 30,000 to 200,000 per cm, and no gap is given where it ends well below the cells' lowest transitions. The index is at 633 nm, from ε∞ in a finite field, with that spectrum's dispersion.", "check_against_measurements": {"summary": "Against measurements on dense films and bulk glasses of oxides and oxynitrides, this method's mean error, and its root-mean-square error in a change, were: density 1% low and 5% (45 cases); Young's modulus 18% low and 21% (29 cases); index 1% high and 3% (34 cases); dielectric constant κ 3% low and 37% (76 cases); Tauc gap 13% low and 23% (31 cases, and 1 with no value). Over amorphous materials of all sorts, they were 1% high and 2% for 50 bond lengths, and 1% high and 13% for 53 coordination numbers. No formation energy or thermal conductivity was compared.", "properties": {"density": {"bar": "met", "least_change_taken_as_resolved": "12%"}, "Young's modulus": {"bar": "missed, with an error in a change of 21% (23% among films), against a bar of 11% and 64% for predicting no change", "least_change_taken_as_resolved": "26%"}, "refractive index": {"bar": "missed, with an error in a change of 4.1% among films, against a bar of 3.5% and 19% for predicting no change", "least_change_taken_as_resolved": "7%"}, "dielectric constant κ": {"bar": "missed, with an error in a change of 37% (45% among films), against a bar of 15% and 90% for predicting no change", "least_change_taken_as_resolved": "57%"}, "Tauc gap": {"bar": "missed, with an error in a change of 23%, against a bar of 9% and 39% for predicting no change", "least_change_taken_as_resolved": "26%"}, "mean bond length": {"bar": "missed, with an error in a change of 2.7% among films, against a bar of 2% and 22% for predicting no change", "least_change_taken_as_resolved": "4%"}, "mean coordination number": {"bar": "missed, with an error in a change of 13% (15% among films), against a bar of 10% and 69% for predicting no change", "least_change_taken_as_resolved": "17%"}}}, "density_g_per_cm3": {"mean": 4.046, "standard_error": 0.019, "cells": 6}, "youngs_modulus_gpa": {"mean": 99.868, "standard_error": 3.556, "cells": 6}, "refractive_index": {"mean": 2.312, "standard_error": 0.006, "cells": 4}, "static_dielectric_constant": {"mean": 25.648, "standard_error": 0.354, "cells": 4}, "tauc_gap_ev": {"mean": 4.133, "standard_error": 0.008, "cells": 4}, "mean_coordination": {"mean": 5.548, "standard_error": 0.036, "cells": 6}, "mean_bond_length_angstrom": {"mean": 1.943, "standard_error": 0.005, "cells": 6}, "formation_energy_ev_per_atom": {"mean": -3.129, "standard_error": 0.006, "cells": 6}, "neighbours": {"Nb": {"O": {"number": 5.883, "median_distance_angstrom": 1.98}}, "O": {"Nb": {"number": 0.833, "median_distance_angstrom": 1.98}, "Ti": {"number": 1.745, "median_distance_angstrom": 1.925}}, "Ti": {"O": {"number": 5.401, "median_distance_angstrom": 1.925}}}, "spectrum": {"note": "Near and below the gap it includes the defect states that so fast a quench leaves.", "photon_energy_ev": [3.1, 3.6, 4.1, 4.6, 5.1, 5.6, 6.1, 6.6, 7.1], "epsilon_2": [0.0, 0.0, 0.013, 1.367, 4.615, 6.634, 6.875, 6.288, 5.746]}, "notes_on_the_results": {"remarks": ["HSE06's highest filled and lowest empty levels at Γ, which may be a defect's, lie 4.21, 4.18, 4.10, 4.25 eV apart in the cells. It puts the six levels on each side of the gap 1.14 eV further apart, on average, than r²SCAN does.", "Tauc's line is fitted to the cells' mean r²SCAN spectrum of independent electrons, raised by that much, where α is 30,000 to 200,000 cm⁻¹. α first reaches 10,000 cm⁻¹ at 4.30 eV and 100,000 cm⁻¹ at 4.60 eV.", "The cells' own indices are 2.314, 2.299, 2.326, 2.308, and those cells' mean density is 4.030 g/cm³."]}, "run_times": ["melt and quench on the learned potential PET-MAD-S 1.6, 6 runs (101 to 104 atoms): 8,950 to 13,289 s each on 4 vCPUs (AMD EPYC).", "r²SCAN+rVV10 relaxation in VASP, 6 runs (101 to 104 atoms): 556 to 5,742 s each on 16 vCPUs (AMD EPYC, Intel Xeon).", "r²SCAN response to a field in VASP, 4 runs (101 to 104 atoms): 2,069 to 2,973 s each on 16 vCPUs (AMD EPYC, Intel Xeon).", "r²SCAN+rVV10 force constants in VASP, 4 runs (101 to 104 atoms): 619 to 1,450 s each on 16 vCPUs (AMD EPYC, Intel Xeon).", "r²SCAN+rVV10 elastic constants in VASP, 6 runs (101 to 104 atoms): 1,259 to 3,714 s each on 16 vCPUs (AMD EPYC, Intel Xeon).", "HSE06 levels in VASP, 4 runs (101 to 104 atoms): 225 to 266 s each on 16 vCPUs (AMD EPYC, Intel Xeon).", "r²SCAN optical spectrum in VASP, 4 runs (101 to 104 atoms): 647 to 1,047 s each on 16 vCPUs (AMD EPYC, Intel Xeon)."]}